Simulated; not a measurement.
{"material": "amorphous SiO₂/largely crystalline HfO₂ with an oxide layer of U, at 10.9×10¹⁴ cations/cm²", "family": "thinner and thicker dipole layers between amorphous silica and largely crystalline hafnia", "design": {"dopant": "U", "codopant": null, "share": 50, "cations": 12}, "added_cations_1e14_per_cm2": {"U": 10.88}, "method": "Learned potentials made this structure. NEP89 quenched the two films, and PET-MAD relaxed them, and then, with every mass set to 25 u, melted the middle of the stack at 5000 K, held it at 3200 K for 4.5 ps, cooled it to 1400 K in 9 ps and then to 100 K, and relaxed it. r²SCAN at 500 eV (PAW, Γ point, dipole correction) then relaxed it for up to 12 steps, towards 0.12 eV/Å. Atoms tagged 0 stayed where the potentials put them, and those tagged 2 moved as one body. The undoped stacks' and crystalline oxides' values were calculated beforehand in the DFT code, with the same PAW files. A threshold shift is the vacuum step of a blank, which is the same stack with a layer of HfO₂, less this stack's. The blank's layer has as many cations as this one. What HSE06 adds to the blank is taken from a blank with eight. No cell was tested for whether bonds still join the silica to the hafnia.", "check_against_measurements": "At this dose the method failed its check. With La, Al and Y, mean shifts from the blank were 0.37 V off, where predicting no shift gives 0.29, though the three came out in the measured order. From the stack with no layer, which wasn't the check's zero, they were 0.20 V off. The measured values were interpolated or scaled from other doses, and the other elements and quantities are unchecked at this one. No measured shift was compared for U.", "limits": "There is no silicon channel, gate metal or fixed charge, and the layer was put at the interface by hand. The potentials have no explicit long-range electrostatics. PET-MAD's energies favour large dipoles more than r²SCAN's do, so it probably exaggerates differences between layers. The slab's free faces can set its gap. The melt's height is fixed by an assumed volume for each oxide, which the added thickness mostly repeats.", "note": "This is one small glass. Its step scatters from glass to glass by 0.6 to 1.2 V, depending on the layer, so only the mean of many is a prediction. A state's shares are as the DFT code divides it among the atoms, and another division would give other shares.", "zero_of_the_shifts": "The blank only adds HfO₂ to HfO₂, which should shift nothing, yet its vacuum step lies 0.41 ± 0.05 V from that of the stack with no layer, for an unknown cause. So the zero of these shifts is unsure by about that much, and those from the blank were mostly more negative than the measured ones. This layer's mean shift is negative from the blank and positive from the stack with no layer, so the calculation doesn't show which way it moves a threshold.", "threshold_shift_of_all_cells_V": {"mean": -0.301, "standard_error": 0.068, "cells": 117, "mean_from_the_stack_with_no_layer": 0.096}, "r2SCAN": {"vacuum_step_hafnia_less_silica_eV": -0.964, "slab_gap_eV": 1.155, "highest_filled_state_shares": {"O": 0.95, "Si": 0.0, "Hf": 0.04, "U": 0.0}, "lowest_empty_state_shares": {"O": 0.1, "Si": 0.0, "Hf": 0.0, "U": 0.9}, "threshold_shift_V": -1.06, "largest_force_left_eV_per_angstrom": 0.117, "dopants": {"U": {"effective_coordination_number": 4.0, "oxygen_bond_angstrom": 1.982, "share_of_its_oxygens_on_Si": 0.13, "share_of_its_oxygens_on_Hf": 0.42}}, "Si_O_Si_bridges": 41, "oxygens_on_one_Si": 14, "O_O_bonds": 0}, "structure_from_the_learned_potentials": {"cell_angstrom": [10.5, 10.5, 33.0], "elements": "O Si Si Si O O O Si O O O O O O O Si O O Si Si O O Si O O Si O O Si O Si O Si O Si O O O Si O O O O O Si Si O O O Si O O O O Si O O Si O O O O O Si O Si O Si Si Si O O O O O Hf O Hf O O Hf Hf Hf Hf Hf O O O Hf O O O O Hf O Hf O O O O O O O O O O O O O Hf O Hf Hf O Hf Hf O O O O Hf Hf O O O Hf O O Hf O Hf Hf Hf O O O Hf O O O O Hf O O O O U O O U O O O O U O O O U O O O O O O O O U U O O O O U U O O U O U U O O O O O O U O O O O", "tags": "111010100110101011000100100011101000011111101111011010101000010100111010111121111111212121222221221212221222122122211111211122211122221122122121111111111111111111111111111111111111111111111111", "positions_angstrom": [[0.326, 7.977, 11.131], [6.151, 10.046, 10.292], [1.592, 8.4, 12.005], [6.634, 8.382, 7.714], [10.125, 0.241, 15.366], [3.826, 2.789, 9.029], [7.187, 10.168, 11.491], [9.465, 2.589, 8.482], [0.504, 2.255, 8.018], [10.167, 1.237, 17.72], [9.25, 6.028, 10.687], [0.215, 10.23, 7.976], [4.739, 9.472, 10.875], [9.564, 5.928, 6.295], [5.777, 1.015, 9.733], [0.152, 10.073, 6.34], [0.531, 2.575, 12.244], [0.287, 5.655, 15.32], [8.408, 1.641, 6.045], [4.251, 2.934, 7.49], [5.741, 6.997, 7.716], [2.176, 9.768, 11.402], [5.97, 5.375, 7.637], [7.142, 5.053, 6.573], [6.896, 5.352, 11.614], [5.689, 0.572, 6.307], [8.088, 7.968, 7.171], [10.138, 7.206, 8.605], [10.366, 1.62, 11.156], [2.086, 4.933, 12.425], [5.769, 4.79, 10.604], [8.391, 1.663, 7.68], [4.708, 2.119, 10.245], [6.766, 9.087, 9.156], [2.854, 0.858, 6.353], [1.548, 0.157, 5.681], [4.211, 0.313, 5.637], [1.029, 1.007, 10.179], [0.07, 6.733, 10.086], [8.481, 5.824, 17.248], [5.526, 3.252, 11.029], [8.637, 4.594, 19.706], [4.248, 5.464, 10.696], [4.683, 4.481, 7.19], [8.417, 5.775, 12.072], [7.285, 8.137, 13.838], [7.228, 7.945, 15.469], [9.347, 2.36, 10.088], [3.076, 2.492, 6.428], [5.069, 6.685, 22.784], [1.523, 5.933, 10.08], [6.43, 4.784, 9.073], [9.353, 4.79, 12.917], [9.149, 4.119, 8.086], [6.009, 7.793, 16.586], [2.651, 0.53, 7.963], [4.721, 3.934, 14.466], [9.586, 7.378, 7.072], [9.504, 0.503, 5.647], [8.792, 3.213, 5.646], [6.974, 1.133, 5.457], [3.731, 1.402, 11.325], [6.045, 9.573, 6.802], [3.64, 10.344, 11.692], [5.433, 1.809, 7.344], [8.686, 4.574, 6.592], [9.571, 0.46, 11.97], [8.111, 0.288, 12.672], [2.72, 5.795, 11.234], [1.196, 0.878, 8.597], [2.148, 3.316, 14.793], [10.424, 8.464, 6.174], [10.282, 10.292, 21.574], [1.464, 10.3, 23.635], [5.627, 6.244, 16.843], [8.206, 5.739, 21.412], [10.317, 1.216, 25.728], [3.348, 3.726, 23.337], [7.314, 9.91, 21.547], [4.449, 4.307, 19.037], [7.067, 8.917, 23.362], [10.247, 3.972, 23.341], [10.387, 8.963, 23.386], [6.738, 3.636, 23.28], [6.817, 4.995, 27.117], [1.592, 7.803, 23.941], [5.068, 8.947, 27.481], [3.649, 7.253, 22.204], [5.068, 7.579, 26.011], [0.004, 3.898, 17.639], [3.312, 3.745, 25.531], [6.816, 6.463, 25.722], [10.32, 3.744, 25.534], [10.316, 4.994, 27.12], [3.314, 1.215, 25.726], [1.536, 1.185, 22.143], [5.064, 3.698, 27.481], [1.569, 8.944, 27.483], [5.454, 3.582, 16.796], [10.316, 6.463, 25.726], [5.145, 7.834, 23.978], [1.569, 3.697, 27.493], [1.566, 0.886, 27.543], [8.566, 0.89, 27.542], [3.312, 4.614, 21.438], [8.563, 6.142, 27.54], [6.824, 3.742, 25.534], [5.068, 0.888, 27.535], [5.01, 2.658, 23.923], [5.067, 2.329, 26.01], [6.824, 8.992, 25.528], [7.019, 8.561, 19.816], [1.566, 7.578, 26.008], [1.565, 6.14, 27.54], [8.567, 7.581, 26.009], [10.242, 8.818, 20.057], [1.624, 5.049, 23.263], [5.019, 5.202, 23.419], [1.605, 2.546, 23.824], [3.331, 2.174, 21.953], [10.317, 10.241, 27.114], [3.153, 8.997, 23.365], [10.49, 6.922, 18.784], [6.667, 8.65, 17.784], [3.318, 6.464, 25.726], [6.819, 10.244, 27.113], [10.319, 8.993, 25.527], [1.986, 7.855, 16.821], [8.606, 1.122, 22.197], [6.64, 6.459, 19.374], [1.566, 2.331, 26.017], [8.569, 2.333, 26.015], [3.316, 10.24, 27.112], [8.572, 3.698, 27.492], [8.634, 7.63, 20.704], [2.197, 0.246, 16.217], [3.316, 4.993, 27.118], [6.82, 1.215, 25.723], [1.606, 1.892, 20.001], [5.068, 6.14, 27.543], [8.57, 8.947, 27.484], [0.614, 4.058, 13.514], [3.316, 8.992, 25.526], [2.591, 2.726, 17.359], [6.463, 7.189, 22.048], [8.668, 9.571, 19.009], [3.692, 4.426, 15.945], [2.51, 5.343, 17.029], [1.462, 4.461, 19.718], [9.706, 2.853, 18.998], [5.124, 10.14, 23.161], [8.553, 2.515, 23.833], [2.988, 10.152, 21.678], [5.351, 1.246, 15.11], [6.891, 4.889, 18.225], [9.832, 8.384, 16.639], [3.732, 0.053, 18.431], [8.696, 1.713, 20.088], [3.036, 3.19, 19.54], [5.242, 9.389, 20.247], [8.059, 9.577, 13.791], [8.649, 7.757, 23.825], [6.738, 1.883, 22.121], [6.687, 4.47, 21.488], [2.878, 7.345, 11.815], [8.664, 10.252, 23.668], [7.61, 0.815, 16.54], [3.709, 8.212, 14.096], [1.782, 6.059, 21.359], [1.602, 8.47, 13.62], [4.62, 8.586, 16.142], [5.712, 8.046, 13.445], [2.379, 7.031, 19.89], [1.046, 1.763, 15.99], [5.039, 0.609, 21.418], [7.611, 3.974, 15.048], [3.868, 10.052, 13.306], [6.555, 2.551, 15.085], [10.255, 2.863, 15.143], [0.068, 6.202, 17.071], [2.848, 9.17, 17.781], [4.917, 1.736, 19.908], [10.307, 2.41, 22.016], [1.178, 9.518, 18.886], [8.169, 7.111, 12.981], [3.552, 6.453, 14.622], [7.579, 1.622, 13.363], [8.805, 9.936, 16.695], [10.232, 5.232, 21.675], [0.527, 7.864, 21.704], [7.752, 3.22, 17.8], [8.414, 4.968, 23.333]]}, "structure_after_r2SCAN": {"cell_angstrom": [10.5, 10.5, 33.0], "elements": "O Si Si Si O O O Si O O O O O O O Si O O Si Si O O Si O O Si O O Si O Si O Si O Si O O O Si O O O O O Si Si O O O Si O O O O Si O O Si O O O O O Si O Si O Si Si Si O O O O O Hf O Hf O O Hf Hf Hf Hf Hf O O O Hf O O O O Hf O Hf O O O O O O O O O O O O O Hf O Hf Hf O Hf Hf O O O O Hf Hf O O O Hf O O Hf O Hf Hf Hf O O O Hf O O O O Hf O O O O U O O U O O O O U O O O U O O O O O O O O U U O O O O U U O O U O U U O O O O O O U O O O O", "tags": "111010100110101011000100100011101000011111101111011010101000010100111010111121111111212121222221221212221222122122211111211122211122221122122121111111111111111111111111111111111111111111111111", "positions_angstrom": [[0.369, 7.801, 11.156], [6.107, 10.015, 10.279], [1.641, 8.262, 11.998], [6.634, 8.382, 7.714], [10.461, 0.099, 15.268], [3.826, 2.789, 9.029], [7.109, 10.134, 11.508], [9.465, 2.589, 8.482], [0.504, 2.255, 8.018], [10.613, 1.174, 17.611], [9.348, 5.818, 10.553], [0.215, 10.23, 7.976], [4.689, 9.416, 10.814], [9.564, 5.928, 6.295], [5.734, 0.976, 9.71], [0.152, 10.073, 6.34], [0.556, 2.446, 12.241], [0.509, 5.546, 15.06], [8.408, 1.641, 6.045], [4.251, 2.934, 7.49], [5.741, 6.997, 7.716], [2.141, 9.694, 11.47], [5.97, 5.375, 7.637], [7.142, 5.053, 6.573], [6.971, 5.231, 11.591], [5.689, 0.572, 6.307], [8.088, 7.968, 7.171], [10.138, 7.206, 8.605], [10.386, 1.538, 11.119], [2.137, 4.846, 12.287], [5.811, 4.719, 10.592], [8.391, 1.663, 7.68], [4.675, 2.074, 10.246], [6.766, 9.087, 9.156], [2.854, 0.858, 6.353], [1.548, 0.157, 5.681], [4.211, 0.313, 5.637], [1.087, 0.972, 10.174], [0.132, 6.63, 10.022], [8.881, 5.676, 17.108], [5.52, 3.193, 11.021], [9.152, 4.466, 19.565], [4.315, 5.421, 10.639], [4.683, 4.481, 7.19], [8.513, 5.659, 11.942], [7.446, 8.015, 13.648], [7.552, 7.614, 15.222], [9.374, 2.328, 10.085], [3.076, 2.492, 6.428], [5.616, 6.322, 22.586], [1.608, 5.885, 9.951], [6.43, 4.784, 9.073], [9.446, 4.73, 12.848], [9.149, 4.119, 8.086], [6.412, 7.533, 16.395], [2.651, 0.53, 7.963], [4.982, 3.679, 14.544], [9.586, 7.378, 7.072], [9.504, 0.503, 5.647], [8.792, 3.213, 5.646], [6.974, 1.133, 5.457], [3.722, 1.324, 11.338], [6.045, 9.573, 6.802], [3.623, 10.26, 11.697], [5.433, 1.809, 7.344], [8.686, 4.574, 6.592], [9.605, 0.3, 11.82], [8.177, 0.194, 12.583], [2.781, 5.73, 11.119], [1.196, 0.878, 8.597], [2.324, 3.273, 14.751], [10.424, 8.464, 6.174], [10.825, 9.978, 21.365], [2.022, 9.91, 23.436], [5.98, 6.007, 16.72], [8.744, 5.504, 21.378], [10.889, 0.814, 25.53], [3.903, 3.343, 23.167], [7.82, 9.59, 21.342], [4.703, 4.154, 18.842], [7.612, 8.587, 23.18], [10.783, 3.595, 23.201], [10.939, 8.593, 23.189], [7.3, 3.28, 23.108], [7.389, 4.593, 26.919], [2.151, 7.407, 23.712], [5.64, 8.545, 27.283], [4.211, 6.893, 21.99], [5.64, 7.177, 25.813], [0.442, 3.763, 17.415], [3.884, 3.342, 25.333], [7.388, 6.061, 25.524], [10.892, 3.342, 25.336], [10.888, 4.591, 26.922], [3.886, 0.813, 25.528], [2.09, 0.81, 21.968], [5.636, 3.296, 27.284], [2.141, 8.542, 27.285], [5.854, 3.387, 16.85], [10.888, 6.061, 25.529], [5.694, 7.451, 23.785], [2.141, 3.295, 27.296], [2.138, 0.484, 27.346], [9.138, 0.488, 27.344], [3.814, 4.233, 21.269], [9.135, 5.74, 27.342], [7.396, 3.34, 25.336], [5.64, 0.486, 27.338], [5.569, 2.272, 23.716], [5.639, 1.927, 25.812], [7.396, 8.59, 25.33], [7.519, 8.295, 19.597], [2.138, 7.176, 25.81], [2.137, 5.738, 27.343], [9.139, 7.178, 25.811], [10.75, 8.525, 19.849], [2.167, 4.666, 23.124], [5.572, 4.836, 23.216], [2.179, 2.152, 23.637], [3.882, 1.809, 21.756], [10.889, 9.838, 26.916], [3.726, 8.617, 23.18], [10.992, 6.698, 18.565], [7.16, 8.379, 17.554], [3.89, 6.062, 25.528], [7.391, 9.842, 26.915], [10.891, 8.591, 25.329], [2.505, 8.005, 16.292], [9.18, 0.793, 21.988], [7.002, 6.211, 19.192], [2.138, 1.929, 25.819], [9.141, 1.931, 25.817], [3.888, 9.838, 26.915], [9.144, 3.296, 27.294], [9.128, 7.328, 20.45], [2.584, 0.281, 16.013], [3.888, 4.591, 26.92], [7.392, 0.813, 25.525], [2.203, 1.462, 19.845], [5.64, 5.738, 27.346], [9.142, 8.545, 27.286], [0.697, 3.994, 13.416], [3.888, 8.59, 25.328], [3.014, 2.719, 17.228], [7.004, 6.864, 21.862], [9.162, 9.325, 18.809], [3.998, 4.279, 16.009], [2.735, 5.372, 16.878], [1.825, 4.0, 19.676], [10.252, 2.784, 18.937], [5.699, 9.768, 22.99], [9.131, 2.137, 23.633], [3.587, 9.797, 21.512], [5.693, 1.001, 15.125], [7.268, 4.643, 18.094], [10.202, 8.179, 16.402], [4.108, 0.111, 18.215], [9.214, 1.583, 19.943], [3.54, 2.825, 19.441], [5.759, 9.198, 19.935], [8.161, 9.489, 13.712], [9.2, 7.369, 23.565], [7.31, 1.55, 21.937], [7.287, 4.174, 21.325], [2.957, 7.266, 11.732], [9.214, 9.887, 23.451], [7.996, 0.617, 16.501], [3.859, 8.011, 14.039], [2.258, 5.694, 21.256], [1.736, 8.219, 13.615], [5.069, 8.386, 15.945], [5.847, 7.928, 13.316], [2.806, 6.593, 19.776], [1.282, 1.742, 15.849], [5.602, 0.305, 21.257], [7.825, 3.842, 15.037], [3.933, 9.876, 13.288], [6.863, 2.347, 15.103], [10.404, 2.724, 14.983], [0.408, 6.03, 16.843], [3.312, 9.237, 17.43], [5.523, 1.526, 19.804], [10.888, 2.08, 21.829], [1.684, 9.239, 18.66], [8.318, 7.097, 12.681], [3.862, 6.229, 14.492], [7.778, 1.569, 13.273], [9.148, 9.708, 16.528], [10.733, 4.922, 21.6], [1.01, 7.544, 21.48], [8.247, 3.06, 17.702], [8.945, 4.604, 23.249]]}, "run_times": ["melt and quench of 2 cells with the learned potential PET-MAD, 64 runs (192 atoms): 3,184 to 7,906 s each on 4 vCPUs (AMD EPYC, Intel Xeon).", "r²SCAN relaxation, 128 runs (192 atoms): 1,016 to 10,690 s each on 16 vCPUs (AMD EPYC, Intel Xeon).", "HSE06 single point, 4 runs (192 atoms): 844 to 1,442 s each on 16 vCPUs (AMD EPYC)."]}